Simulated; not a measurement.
{"formula": "Ba5Nb4O15", "space_group": "P-3m1", "property": "the gap and the moments in a hybrid functional", "method": {"name": "a hybrid functional, starting from the crystal as relaxed in r²SCAN", "program": "dft", "settings": {"hybrid": "r2SCAN0"}, "run_in": "r²SCAN0", "as_run": ["The DFT code calculated the crystal as relaxed in r²SCAN, with no atom moved, in r²SCAN0, which has 25% exact exchange at every range, with the rest of exchange and correlation from r²SCAN."], "in_general": "Bands and any moments are made self-consistent in the hybrid from the ground state's magnetic order, with atoms held and without spin–orbit coupling. The less a crystal screens, the more exact exchange it needs. In our tests against 125 nonmagnetic solids' measured gaps, HSE06 was mostly nearer where PBE0 gave under 5 eV, which averaged 0.5 too wide. PBE0 was nearer above. Beyond 6.5 eV both fell short. The DFT code gives the levels and the moments, and our own scripts find the band edges among them."}, "notes": ["The DFT code calculated the crystal as relaxed in r²SCAN, with no atom moved, in r²SCAN0, which has 25% exact exchange at every range, with the rest of exchange and correlation from r²SCAN."], "values": {"band_gap_by_r²SCAN0_in_eV": 5.19}, "structure": {"cell": {"a": 5.811, "c": 11.821}, "sites": [["Ba", "1a", 0, 0, 0], ["Ba", "2d", "1/3", "2/3", 0.2083], ["Ba", "2d", "1/3", "2/3", 0.5708], ["Nb", "2c", 0, 0, 0.317], ["Nb", "2d", "1/3", "2/3", 0.8948], ["O", "3e", 0.5, 0, 0], ["O", "6i", 0.1634, 0.8366, 0.3871], ["O", "6i", 0.1696, 0.8304, 0.8082]], "relaxed_in": "r²SCAN", "starting_structure": "a measured one from the Crystallography Open Database"}, "notes_on_the_results": {"notes": ["Band gap (r²SCAN0): 5.19 eV, indirect, from A to Γ. At their nearest, the two edges' k-points lie 0.27 Å⁻¹ apart. The least direct gap is 5.22 eV, at A. r²SCAN's own gap is 3.21 eV, and its least direct gap is 3.23 eV."]}, "run_times": {"this_calculation": ["r²SCAN0 single point with band energies (24 atoms, 36 k-points, bands at 3 k-points): 2.9 min on 16 vCPUs (Intel Xeon)."]}}